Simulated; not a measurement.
{"formula": "Sc2HfRu3", "space_group": "P-3m1", "property": "orbital make-up of the electronic states", "method": {"name": "r²SCAN, with Löwdin's projections of the states", "program": "our DFT code", "known_error": "In our tests on 61 crystals, our DFT code and VASP agreed within 0.05 eV on a centre and 1 point on a share nine times in ten, but another choice of orbitals often changes a share by 10 to 60% of itself, and typically moves a centre by 0.1 eV, or by 0.3 for an early metal's d and 0.7 for a metal's p."}, "notes": ["Our DFT code projects the states on free atoms' orbitals, made orthogonal by Löwdin's method, and our own script averages over energy, so counts and shares are approximate.", "A shell's centre is the mean energy of the middle 80% of its filled states, over all its element's atoms, and its marks are the means around their 10% and 90% points. Its count includes its share of the bonds, so a formally empty shell has one too.", "Energies are from the Fermi level, and states are counted down to −12 eV, or −17 for Sc 3d and Hf 5d. A shell may have gaps between its marks, so its centre is a mean and needn't be a level. Weight in a distant band can pull a mark far out, and the centre too.", "Densities of states are of both spins, and are converged to about 5%, except beside narrow peaks and in dips. Those at the Fermi level are averaged over about 0.1 eV, so beside a steep edge they take in its tail.", "The rest of the states lies in shells that aren't named, such as most elements' outer s, or in no orbital, as between the atoms. Most metals' empty p shells aren't projected on, so their neighbours' counts and shares take in part of that weight.", "The d shell of Sc is wide enough to take in part of the neighbours' states, so its weight in the filled states and at the Fermi level can be too high.", "These states are calculated without spin–orbit coupling, which would split Hf 5d."], "values": {"filled_shells": {"Sc 3d": {"electrons_per_atom": 1.8, "centre_eV": -1.87, "lower_mark_eV": -3.5, "upper_mark_eV": -0.4}, "Hf 5d": {"electrons_per_atom": 2.9, "centre_eV": -2.31, "lower_mark_eV": -3.6, "upper_mark_eV": -0.6}, "Ru 4d": {"electrons_per_atom": 7.5, "centre_eV": -1.85, "lower_mark_eV": -3.3, "upper_mark_eV": -0.6}}, "states_at_the_fermi_level_per_eV_per_atom": 0.55, "mean_states_per_eV_per_atom_in_ranges_from_the_fermi_level": {"−1.5 to 0 eV": 1.38, "−0.3 to 0 eV": 0.71, "0 to 0.3 eV": 0.45, "0 to 1.5 eV": 0.26}, "shares_at_the_fermi_level_percent": {"Ru 4d": 37, "Sc 3d": 26, "Hf 5d": 13, "the rest": 24}, "states_at_the_fermi_level_per_eV_per_atom_of_its_element": {"Sc 3d": 0.43, "Hf 5d": 0.43, "Ru 4d": 0.4}}, "structure": {"cell": {"a": 4.531, "c": 11.085}, "sites": [["Sc", "1a", 0, 0, 0], ["Sc", "1b", 0, 0, 0.5], ["Sc", "2d", "1/3", "2/3", 0.1639], ["Hf", "2d", "1/3", "2/3", 0.6679], ["Ru", "2c", 0, 0, 0.2523], ["Ru", "2d", "1/3", "2/3", 0.4169], ["Ru", "2d", "1/3", "2/3", 0.9143]], "relaxed_in": "r²SCAN", "starting_structure": "a calculated one from the Alexandria database"}, "ground_state": {"method": "r²SCAN", "program": "our DFT code", "energy_above_hull_meV_per_atom": 1, "magnetic_order": "none"}, "notes_on_the_results": {"notes": ["Within 1.5 eV of the Fermi level the density of states, per eV and atom and averaged over about 0.1 eV, is highest (1.94) at −1.05 eV. Within 1.5 eV of the Fermi level it is lowest (0.11) at +1.25 eV."]}, "run_times": {"this_property": ["Our DFT code, r²SCAN single point with density of states (12 atoms, 324 k-points, 1,734-point k-mesh for the density of states): 33 s on 16 vCPUs (AMD EPYC)."]}}